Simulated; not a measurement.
{"formula": "MgCdSe2", "space_group": "Pmc2_1", "property": "Seebeck coefficient against doping and temperature", "of": {"carriers": "holes"}, "method": {"name": "Boltzmann equation at a constant relaxation time, on r²SCAN's bands with spin–orbit coupling and without rVV10", "program": "The DFT code and BoltzTraP2 26.3.1", "known_error": "In our only tests with gaps over 1 eV in r²SCAN, on three oxides and TiCoSb, whose gaps reach 2.2 eV, it fell short of all 14 measured coefficients, typically by a third."}, "notes": ["BoltzTraP2 interpolated the bands from 113 k-points that symmetry leaves distinct, and misses further points near the edges by about 1 meV.", "Each mass is that of one parabolic band with as many holes and the same conductivity or Seebeck coefficient.", "The values without an axis are for grains of all orientations side by side.", "While one sign of carrier conducts, the coefficient depends on how the relaxation time changes with energy, and not on its length. The second set of values has scattering in proportion to the density of states, which in doped crystals missed measurements by more, nearly always falling short, and sometimes had the wrong sign.", "Doping only moves the Fermi level in the static crystal's bands, which is crude at 10²¹ per cm³. Phonon drag and polarons are left out, and whether the crystal can be so doped or so heated isn't calculated.", "The remaining notes are on the crystal's structure and ground state.", "The gap in r²SCAN+rVV10 is typically 20 to 30% too narrow, by our tests."], "caution": "Some of these results are doubtful; see the notes after them.", "values": {"net_doping_per_cm3": [1e+18, 1e+19, 1e+20, 1e+21], "seebeck_coefficient_microvolt_per_K": {"300 K": [557, 361, 180, 54], "600 K": [656, 458, 265, 104], "900 K": [716, 518, 322, 148]}, "seebeck_coefficient_with_scattering_by_density_of_states_microvolt_per_K": {"300 K": [471, 280, 126, 21], "600 K": [587, 390, 203, 52], "900 K": [645, 447, 253, 83]}, "seebeck_coefficient_by_axis_microvolt_per_K": {"a": {"300 K": [539, 345, 174, 59], "600 K": [655, 458, 267, 112], "900 K": [723, 525, 330, 160]}, "b": {"300 K": [569, 372, 184, 48], "600 K": [655, 457, 262, 94], "900 K": [706, 508, 312, 133]}, "c": {"300 K": [569, 372, 184, 53], "600 K": [659, 461, 266, 104], "900 K": [715, 517, 321, 146]}}, "conductivity_over_relaxation_time_1e18_per_ohm_m_s": {"300 K": [0.022, 0.21, 2.1, 18], "600 K": [0.02, 0.2, 1.9, 17], "900 K": [0.018, 0.18, 1.8, 16]}, "conductivity_over_relaxation_time_by_axis_1e18_per_ohm_m_s": {"a": {"300 K": [0.026, 0.26, 2.3, 20], "600 K": [0.022, 0.22, 2.2, 20], "900 K": [0.021, 0.21, 2.0, 19]}, "b": {"300 K": [0.018, 0.18, 1.8, 15], "600 K": [0.017, 0.17, 1.7, 14], "900 K": [0.015, 0.15, 1.5, 13]}, "c": {"300 K": [0.021, 0.21, 2.1, 18], "600 K": [0.02, 0.2, 2.0, 17], "900 K": [0.018, 0.18, 1.8, 16]}}, "fermi_level_below_the_valence_band_top_eV": {"300 K": [-0.1, -0.03, 0.04, 0.2], "600 K": [-0.26, -0.14, -0.01, 0.18], "900 K": [-0.44, -0.26, -0.08, 0.15]}, "conductivity_mass_in_electron_masses": {"300 K": [1.3, 1.3, 1.4, 1.6], "600 K": [1.4, 1.4, 1.5, 1.7], "900 K": [1.6, 1.6, 1.6, 1.8]}, "seebeck_mass_in_electron_masses": {"300 K": [1.6, 1.7, 1.7, 1.8], "600 K": [1.8, 1.8, 1.8, 1.9], "900 K": [1.9, 1.9, 1.9, 2.0]}, "highest_power_factor_over_relaxation_time_1e10_W_per_m_K2_s": {"300 K": 7.2, "600 K": 19, "900 K": 35}, "doping_at_that_power_factor_per_cm3": {"300 K": 2e+20, "600 K": 5e+20, "900 K": 1e+21}, "seebeck_coefficient_at_that_power_factor_microvolt_per_K": {"300 K": 131, "600 K": 140, "900 K": 148}, "gap_of_these_bands_eV": 2.07}, "structure": {"cell": {"a": 4.265, "b": 7.364, "c": 6.928}, "sites": [["Mg", "2a", 0, 0.1665, 0], ["Cd", "2b", 0.5, 0.3317, 0.4983], ["Se", "2a", 0, 0.1594, 0.6297], ["Se", "2b", 0.5, 0.3269, 0.1157]], "relaxed_in": "r²SCAN+rVV10", "starting_structure": "a calculated one from the Alexandria database"}, "ground_state": {"method": "r²SCAN+rVV10", "program": "dft", "energy_above_hull_meV_per_atom": 12, "magnetic_order": "none"}, "notes_on_the_results": {"notes": ["The bands have a gap of 2.07 eV, against a gap of 2.17 eV without spin–orbit coupling.", "Within 0.3 eV of their top, the valence bands have maxima at Γ (one valley) and at Γ (one valley, 0.03 eV lower).", "The highest power factor is sought among the dopings of 10¹⁷ to 10²¹ per cm³ that give the coefficient the carriers' own sign, and leave the Fermi level within 0.5 eV of the gap. At 900 K it is still rising at one of those limits."]}, "run_times": {"this_property": ["r²SCAN single point, 2 runs (8 atoms): 10 s (54 k-points) and 25 s (168 k-points) on 4 vCPUs (AMD EPYC).", "r²SCAN single point with band energies, 2 runs (8 atoms, 54 k-points): 15 s (bands at 4 k-points) and 29 s (bands at 68 k-points) on 4 vCPUs (AMD EPYC).", "r²SCAN+SOC single point with band energies, 3 runs (8 atoms, 54 k-points): from 17 s (bands at 27 k-points) to 46 s (bands at 62 k-points) on 16 vCPUs (Intel Xeon), summing to 96 s.", "r²SCAN+SOC single point with band energies (8 atoms, 54 k-points, bands at 4 k-points): 69 s on 4 vCPUs (Intel Xeon).", "BoltzTraP2, band interpolation and Boltzmann transport (8 atoms, 18 bands, 113 irreducible k-points): 13 s on 4 vCPUs (AMD EPYC).", "BoltzTraP2, band interpolation and search for valleys (8 atoms, 18 bands, 113 irreducible k-points): 8 s on 4 vCPUs (AMD EPYC).", "Together these used 37 vCPU-minutes."]}}